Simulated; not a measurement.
{"formula": "CaZn11Ga", "space_group": "C2/m", "property": "optical response and colour of a metal", "method": {"name": "r²SCAN", "program": "dft", "known_error": "In our tests on 21 metals, its reflectance near 633 nm missed the measured one by 4 percentage points in the median, but by 19 to 28 in copper, TiN and AuAl₂, and in an earlier test by 38 in VN."}, "notes": ["The spectrum is that of independent particles, without local fields or spin–orbit coupling. The free electrons' damping isn't calculated, but taken as 0.1 eV. The transitions between bands are smeared by 0.1 eV, and their lifetimes, which would smooth peaks and dips, are left out.", "A reflectance is a flat surface's at normal incidence, and the colour is that of its mirror reflection in daylight. They and ε are means over polarisations. The film is free-standing and has that mean ε, and the sunlight is AM1.5G. The sphere is far smaller than the wavelength, and a value for a range is a mean over photon energy.", "The lowest plasmon is taken as the first energy at which ε₁ rises through zero with an ε₂ under 2, or under 5 if that zero is sharp. The strongest peak of energy loss can lie far higher. Over 8 eV ε₁ often grazes zero, so the plasmon can be many eV wide, and another zero could have counted. Its energy hasn't been tested against measurement."], "structure": {"cell": {"a": 5.195, "b": 12.462, "c": 6.749, "beta": 112.45}, "sites": [["Ca", "2a", 0, 0, 0], ["Zn", "2c", 0, 0, 0.5], ["Zn", "4e", 0.25, 0.25, 0], ["Zn", "8j", 0.1126, 0.389, 0.2192], ["Zn", "8j", 0.1644, 0.1791, 0.3542], ["Ga", "2d", 0, 0.5, 0.5]], "relaxed_in": "r²SCAN", "starting_structure": "a calculated one from the Alexandria database"}, "values": {"unscreened_plasma_energy_of_free_electrons_eV": 5.82, "least_unscreened_plasma_energy_over_polarisations_eV": 4.98, "polarisation_of_plasmon_and_onset": "in the direction in which the crystal conducts best", "lowest_plasmon_eV": 12.23, "interband_onset_eV": null, "reflectance_percent": {"450 nm": 76, "550 nm": 76, "633 nm": 75, "650 nm": 75}, "permittivity_at_633_nm": {"ε1": -23, "ε2": 38}, "interband_ε2": {"0.5 eV": 100, "0.75 eV": 83, "1 eV": 72, "1.25 eV": 58, "1.5 eV": 49, "2 eV": 36, "3 eV": 13, "5 eV": 3.3}, "plasmonic_quality_−ε1/ε2_at_633_nm": 0.62, "colour_CIELAB": {"L*": 90, "a*": -1, "b*": 0, "C*": 1}, "sunlight_absorbed_by_an_opaque_piece_percent": 24, "daylight_through_a_10_nm_film_percent": 11, "width_of_hyperbolic_range_eV": 0.0, "absorption_of_a_small_sphere_in_water_um2_per_um3": {"400 to 700 nm": 7.6, "700 to 1350 nm": 2.4}, "mean_interband_ε2_from_800_to_2500_nm": 71}, "ground_state": {"method": "r²SCAN", "program": "dft", "energy_above_hull_meV_per_atom": 61, "magnetic_order": "none"}, "notes_on_the_results": {"notes": ["The free electrons' plasma energy is 5.82 eV (7.1 along a, 5.1 perpendicular to the ab plane and 5.0 along b). The plasmon is given for light polarised in the direction in which the crystal conducts best. With the transitions between bands, the lowest plasmon lies at 12.23 eV, where that polarisation's ε₁ rises through zero and ε₂, with the free electrons' part, is 0.65.", "For light polarised in the direction in which the crystal conducts best, the ε₂ of the transitions between bands is already over 1 at 0.3 eV, the lowest energy that is looked at, so no onset is given. A clear window, in which it stays under 1 just above the plasmon, is looked for only where the plasmon lies under 5 eV.", "At 633 nm, depending on the polarisation, the reflectance runs from 73 to 78%, a contrast of 5 points.", "The absorption of a small sphere of it in water has no strong, clear peak between 0.5 and 5 eV, but rises to 85 μm² per μm³ by 5 eV. The sphere's plasmon needs ε₁ near −3.5 and a small ε₂."]}, "run_times": {"this_property": ["r²SCAN single point with independent-particle optics (13 atoms, 375 k-points, 147 bands, k·p interpolation between the k-points): 62 s on 16 vCPUs (Intel Xeon)."]}}